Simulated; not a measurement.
{"formula": "Na3Cr2ZrSe6", "space_group": "C2/m", "property": "band gap", "method": {"name": "HSE06, without phonons or spin–orbit coupling", "program": "The DFT code, with its own PAW data", "known_error": "In our tests on 44 magnetic insulators of 3d metals, HSE06 missed the measured gap, mostly an edge of absorption, by 0.7 eV on average, and was usually too wide."}, "notes": ["HSE06 can open a false gap in a magnetic chalcogenide, pnictide or intermetallic compound of V, Cr, Fe, Co or Ni that is really a metal, or make a real gap far too wide: in one of our tests three times the measured one.", "The remaining notes are on the crystal's structure and ground state.", "Without a U, r²SCAN can turn an insulating sulfide or selenide with moments into a metal, as r²SCAN did GaV₄S₈ in our tests, though most such metals had no gap in HSE06 either.", "r²SCAN can give a metal moments that are too large, or that the real one lacks, and can choose the wrong order.", "r²SCAN puts the magnetic metals Cr, Fe and Co too low in energy beside many of their compounds, so this crystal's energy above the hull may be too high."], "caution": "The crystal's structure or ground state is in some doubt; see the notes after the results.", "values": {"band_gap_eV": 0.26, "gap_type": null, "least_direct_gap_eV": null}, "structure": {"cell": {"a": 6.64, "b": 11.568, "c": 7.199, "beta": 107.55}, "sites": [["Na", "2a", 0, 0, 0], ["Na", "4g", 0, 0.3352, 0], ["Cr", "4h", 0, 0.1674, 0.5], ["Zr", "2d", 0, 0.5, 0.5], ["Se", "4i", 0.2303, 0, 0.7128], ["Se", "8j", 0.2449, 0.3303, 0.7125]], "relaxed_in": "r²SCAN", "starting_structure": "a calculated one from the Alexandria database"}, "ground_state": {"method": "r²SCAN", "program": "dft", "energy_above_hull_meV_per_atom": 30, "band_gap_eV": 0.0, "magnetic_order": "ferromagnetic", "kind_of_order_is_decided_in_this_method": false}, "notes_on_the_results": {"notes": ["By itself the majority spin has a gap of 0.26 eV, and the minority spin one of 2.09.", "The band edges were sought over the whole zone, but the least direct gap wasn't.", "HSE06's state is the lowest that the DFT code found in a search among other orbitals, spin states and valences, in the ground state's cell and magnetic order.", "It lies 5.6 meV per atom below the state that HSE06 reaches without a search, which has no gap.", "Atoms of Cr whose moments are alike in size in r²SCAN, at about 3.29 μB, have from 3.29 to 3.64 μB in it.", "Its electrons have less symmetry than the structure, which wasn't relaxed in that state.", "A distortion would probably widen the gap.", "The search can miss a lower state, and doesn't try orders of the charges or orbitals that need a larger cell.", "The gap is from a k-mesh of 64 points, and changes by under 1% on one of 216.", "The remaining notes are on the crystal's structure and ground state.", "The magnetic order is undecided, since the lowest states are too close to rank with confidence.", "The ground state's Fermi level lies about 0.3 eV above a gap of about 1.1 eV, with 1 electron between them for every 12 atoms."]}, "run_times": {"this_property": ["HSE06 single point (12 atoms, 4×4×4 k-mesh, spin-polarised): 35 s on 16 vCPUs (Intel Xeon).", "HSE06 search for a lower state of the electrons (12 atoms, 4×4×4 k-mesh, spin-polarised): 4.5 min on 16 vCPUs (Intel Xeon).", "HSE06 single point with a search for the band edges (12 atoms, 4×4×4 k-mesh, spin-polarised): 37 s on 16 vCPUs (Intel Xeon).", "HSE06 single point with a search for the band edges, on a denser k-mesh (12 atoms, 6×6×6 k-mesh, spin-polarised): 1.9 min on 16 vCPUs (Intel Xeon).", "Together these used 2.0 vCPU-hours."]}}